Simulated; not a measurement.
{"formula": "SrTiPt2Al", "space_group": "I-4m2", "property": "electric field gradients and quadrupole couplings", "method": {"name": "r²SCAN", "program": "dft", "known_error": "These runs use's own PAW data, which differ from the ground state's."}, "notes": ["The gradients are for atoms at rest. Vzz is the tensor's principal value of largest size. A coupling is the size of eQVzz/h, for the isotope's tabulated quadrupole moment Q (Stone, IAEA, INDC(NDS)-0833, 2021).", "Spin–orbit coupling is left out, which can move the gradients at and beside Pt. In our tests it moved some heavy elements' by next to nothing, and Bi's in Bi₂Se₃ by over half.", "We haven't compared a gradient at Pt with measurement, so the known error doesn't cover it."], "caution": "Some of these results are doubtful; see the notes after them.", "values": {"sites": {"Sr": {"Vzz_1e21_V_per_m2": 5.78, "asymmetry": 0.0, "isotope": "87Sr", "quadrupole_coupling_size_MHz": 42.6, "highest_NQR_line_MHz": 7.1}, "Ti": {"Vzz_1e21_V_per_m2": 1.89, "asymmetry": 0.0, "isotope": "49Ti", "quadrupole_coupling_size_MHz": 11.3, "highest_NQR_line_MHz": 2.41}, "Pt": {"Vzz_1e21_V_per_m2": 29.3, "asymmetry": 0.85, "Vzz_axis": "at right angles to c"}, "Al": {"Vzz_1e21_V_per_m2": 0.75, "asymmetry": 0.0, "isotope": "27Al", "quadrupole_coupling_size_MHz": 2.65, "highest_NQR_line_MHz": 0.795}}}, "structure": {"cell": {"a": 4.2, "c": 11.476}, "sites": [["Sr", "2a", 0, 0, 0], ["Ti", "2c", 0, 0.5, 0.25], ["Pt", "4e", 0, 0, 0.3794], ["Al", "2d", 0, 0.5, 0.75]], "relaxed_in": "r²SCAN", "starting_structure": "a calculated one from the Alexandria database"}, "ground_state": {"method": "r²SCAN", "program": "dft", "energy_above_hull_meV_per_atom": 29, "magnetic_order": "none"}, "notes_on_the_results": {"notes": ["By Löwdin's projections in the DFT code, Pt's d orbitals hold 8.97 electrons, and dxy + dx²−y² − (dxz + dyz)/2 − dz² is +0.03, with z along the axis of Vzz. These counts move charge from anions to cations, so they compare only between sites with like neighbours, and to about 0.03 electron. A positive imbalance makes Vzz more positive, but uneven p orbitals, which aren't counted, often outweigh it.", "The gradient at Pt is what is left of large parts that cancel.", "At Sr, Ti and Al, a coarser mesh of k-points may change the gradient by up to a quarter, or by 0.04 × 10²¹ V/m² where it is small.", "Where the asymmetry is near 1, Vzz's sign and axis say little."]}, "run_times": {"this_property": ["r²SCAN single point with electric field gradients (5 atoms, 4,000 k-points): 98 s on 4 vCPUs (Intel Xeon).", "r²SCAN single point with electric field gradients on a coarser k-mesh as a check (5 atoms, 1,944 k-points): 40 s on 4 vCPUs (Intel Xeon).", "r²SCAN single point (5 atoms, 864 k-points): 16 s on 4 vCPUs (AMD EPYC).", "Together these used 10 vCPU-minutes."]}}